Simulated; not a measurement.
{"formula": "CaBiO3", "space_group": "R3", "property": "relaxed structure and formation energy", "method": {"name": "r²SCAN", "program": "dft", "known_error": "On oxides and halides in our tests, it missed measured formation enthalpies by 0.07 eV per atom and volumes by 1% on average. Its competing phases and elements may have used any of our builds. Put on one zero, their energies agreed within 0.13 meV per atom in nine of ten, but about one magnetic run in fifty ended in another state."}, "notes": ["A learned potential took the relaxation's first steps, and DFT finished it. No distortion of lower symmetry was looked for, except any that an order of spins or orbitals brings, so the crystal may be unstable against one.", "The values with spin–orbit coupling rest on a further run, with no atom moved. All the others leave it out. In our tests on four compounds of Pb, formation energies lay 0.12 eV per atom below measured enthalpies on average without the coupling, and 0.03 below with it.", "The hull is built from a list of measured and predicted phases of these elements, in the same method. Most of those were relaxed by a learned potential and then loosely by DFT, which in a few left the potential's cell as it was.", "Without spin–orbit coupling, which lowers free atoms of Tl, Pb, Bi and Po, the cohesive energy is too high.", "A label such as Ca1 counts that element's sites, in the structure's order.", "The formation energy is relative to fcc Ca, rhombohedral Bi and O₂ molecules.", "The gap in r²SCAN is typically 20 to 30% too narrow, by our tests."], "structure": {"cell": {"a": 5.818, "c": 15.287}, "sites": [["Ca", "3a", 0, 0, 0], ["Ca", "3a", 0, 0, 0.494], ["Bi", "3a", 0, 0, 0.2181], ["Bi", "3a", 0, 0, 0.7081], ["O", "9b", 0.0443, 0.7081, 0.7734], ["O", "9b", 0.0612, 0.3761, 0.2813]], "relaxed_in": "r²SCAN", "before_relaxation": {"source": "a calculated one from the Alexandria database", "space_group": "R3", "cell": {"a": 5.885, "c": 15.457}, "sites": [["Ca", "3a", 0, 0, 0], ["Ca", "3a", 0, 0, 0.4951], ["Bi", "3a", 0, 0, 0.2173], ["Bi", "3a", 0, 0, 0.7088], ["O", "9b", 0.0465, 0.7055, 0.7749], ["O", "9b", 0.0591, 0.3756, 0.2811]]}}, "values": {"formation_energy_eV_per_atom": -1.996, "energy_above_hull_meV_per_atom": 20, "cohesive_energy_eV_per_atom": 4.57, "band_gap_eV": 1.18, "gap_is_direct": false, "least_direct_gap_eV": 1.61, "density_g_per_cm3": 6.6, "volume_Å3_per_atom": 14.94, "magnetic_order": "none", "formation_energy_with_spin_orbit_eV_per_atom": -1.901, "band_gap_with_spin_orbit_eV": 1.12, "least_direct_gap_with_spin_orbit_eV": 1.57, "dimensions_of_bonding": 3, "is_polar": true, "nearest_neighbours_Å": {"Bi–O": 2.09, "Ca–O": 2.32}, "neighbours": {"Ca1": "6 O (3 at 2.32 and 3 at 2.44 Å) [CaO₆ octahedron, angles 76 to 109°]", "Ca2": "6 O (3 at 2.34 and 3 at 2.47 Å) [CaO₆ octahedron, angles 70 to 108°]", "Bi1": "6 O (3 at 2.25 and 3 at 2.49 Å)", "Bi2": "6 O (3 at 2.09 and 3 at 2.17 Å) [BiO₆ octahedron, angles 82 to 99°]", "O1": "2 Bi at 2.09 and 2.49 Å and 2 Ca at 2.34 and 2.44 Å", "O2": "2 Bi at 2.17 and 2.25 Å and 2 Ca at 2.32 and 2.47 Å"}, "shortest_distances_of_other_pairs_Å": {"Ca–Bi": 3.27}, "lowest_mixture_of_other_formulas": [{"formula": "Ca4Bi2O9", "space_group": "P2_1/c", "share_of_atoms": 0.643, "formation_energy_eV_per_atom": -2.258, "structure_is_by_analogy": true}, {"formula": "CaBi2O4", "space_group": "C2/c", "share_of_atoms": 0.2, "formation_energy_eV_per_atom": -1.875, "structure_is_from": "the Materials Project"}, {"formula": "Bi4O7", "space_group": "P-1", "share_of_atoms": 0.157, "formation_energy_eV_per_atom": -1.197, "structure_is_from": "the Materials Project"}], "energy_above_that_mixture_meV_per_atom": 19}, "notes_on_the_results": {"notes": ["Through its 6 O, each Ca shares a face with 1 Bi, edges with 3 Bi, and corners with 6 Ca (Ca–O–Ca 121 to 126°) and 3 Bi. Through its 6 O, each Bi shares a face with 1 Ca, edges with 3 Ca, and corners with 3 Ca and 6 Bi (Bi–O–Bi 137 to 140°).", "The crystal lies 20 meV per atom above another structure of this formula, one from OQMD in space group R3 too but with its atoms arranged differently. That structure has a formation energy of −2.016 eV per atom and 14.8 Å³ per atom, and is listed with 10 atoms in its primitive cell. On its own mesh of k-points, that structure's gap is 2.3 eV in r²SCAN.", "No moments survive from a start with parallel spins.", "The band gap is indirect, from a point near k = (0.41, −0.39, 1.3) to the zone-boundary point k = (0.5, 0, 0.5). The least direct gap lies at the zone-boundary point k = (0, 0, 1.5). Here k is in the reciprocal axes of the conventional cell."]}, "run_times": {"relaxation_and_ground_state": ["The learned potential PET-MAD, first guess at the structure, which DFT may not use (10 atoms): 15 s on 4 vCPUs (AMD EPYC).", "r²SCAN single point, 2 runs (10 atoms): 6 s (50 k-points) and 12 s (4×4×4 k-mesh, spin-polarised) on 4 vCPUs (AMD EPYC).", "r²SCAN relaxation, 2 runs (10 atoms, 4×4×4 k-mesh): 13 s (6 steps) and 15 s (7 steps) on 4 vCPUs (AMD EPYC).", "r²SCAN relaxation (10 atoms, 320 k-points, 2 steps): 9 s on 16 vCPUs (AMD EPYC).", "r²SCAN single point with band energies, 3 runs (10 atoms, 4×4×4 k-mesh): from 9 s (bands at 15 k-points) to 17 s (bands at 78 k-points) on 4 vCPUs (AMD EPYC), summing to 43 s.", "r²SCAN+SOC single point with band energies (10 atoms, 50 k-points, bands at 10 k-points): 18 s on 4 vCPUs (AMD EPYC).", "Together these used 11 vCPU-minutes."]}}